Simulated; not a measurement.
{"title": "Ga dissolved in V₂N", "series": ["Ga in conducting nitrides, between the sites", "Ga in conducting nitrides, on a metal's site", "Ga in conducting nitrides, on a non-metal's site", "Guests in V₂N, between the sites", "Guests in V₂N, on the N site", "Guests in V₂N, on the V site"], "method": "Plane-wave PAW DFT in our DFT code, in a neutral periodic cell of the ideal crystal, of fixed size, at 0 K, with no zero-point energy or spin–orbit coupling. The learned potential PET-MAD-S 1.6 proposed starting structures, and gives none of the values. r²SCAN relaxed them with quicker settings: a 2×2×2 k-mesh, a smearing of 0.2 eV, coarser grids, larger cores for a host's late metals, and plane waves that fade out around 390 eV. r²SCAN's energies are single points at those structures, on a 6×6×6 mesh (interpolated from a coarser one) with that cutoff at 510 eV and a search for lower electronic and magnetic states, and are extrapolated from a smearing of 0.1 eV to none. PBEsol, RPBE and optB86b-vdW gave single points on the coarse mesh, with spin only where r²SCAN has moments and with those structures stretched to each one's own lattice, and take r²SCAN's correction for the mesh.", "definitions": "A solution energy is that of putting one guest atom in the crystal, and is positive where that costs energy. The guest comes from orthorhombic (α) Ga. A removed host atom goes to a reservoir at either of two limits. Each is where the host meets that pure element (body-centred cubic V; N₂ gas) or, if that comes first, where the other element's vacancies cost nothing. Each method has its own limits, which are named as in r²SCAN. These are outer bounds, which ignore antisites, the host's other compounds and any that the guest would form. A relaxation volume is by how much the defect would swell the crystal at a fixed shape (which the bulk modulus also assumes), from the cell's pressure. The strain energy is roughly what that swelling would take off the solution energy, and hasn't been taken off. A route's highest saddle includes the making of any vacancy, and so is its activation energy in equilibrium, along its easiest direction. Routes and sites that aren't listed aren't compared, and may be lower.", "known_errors": "These solution energies haven't been checked against measurements. Interstitials' barriers in compounds haven't been checked against measurements. In compounds, activation energies were on average 51% off the measured ones, and 9 of 10 were too high. That misses our mark for the values. In tests, a final mesh 1.6 times as dense moved 9 solution energies by 0.03 eV on average (0.9% of their size, and 0.06 eV at most). Cells of twice the size moved 15 solution energies by 0.05 eV on average (1.4% of their size, and 0.19 eV at most). VASP in our DFT code's place moved 9 solution energies by 0.01 eV on average (0.3% of their size, and 0.03 eV at most).", "host": {"name": "V₂N", "structure": "ε-Fe₂N type, a hexagonal metal with half its octahedral holes filled", "space_group": "P-31m (162)", "r²SCAN lattice constants, Å": [4.876, 4.876, 4.515], "r²SCAN bulk modulus, GPa": 287, "supercell": "108 sites, at least 10.75 Å from their images", "formation energy, eV per atom": {"r²SCAN": -1.1, "PBEsol": -1.12, "RPBE": -0.85, "optB86b-vdW": -1.1}, "r²SCAN mean Bader charges, e": {"V": 0.89, "N": -1.79}, "r²SCAN chemical potentials, in eV from the pure elements'": {"V-rich": {"V": 0.0, "N": -3.29}, "N-rich": {"V": -1.64, "N": 0.0}}}, "sites": {"on the V site": {"solution energy, eV": {"against pure V": {"r²SCAN": 2.75, "PBEsol": 2.68, "RPBE": 2.61, "optB86b-vdW": 2.71}, "V-rich": {"r²SCAN": 2.75, "PBEsol": 2.68, "RPBE": 2.61, "optB86b-vdW": 2.71}, "N-rich": {"r²SCAN": 1.11, "PBEsol": 0.99, "RPBE": 1.34, "optB86b-vdW": 1.07}}, "agreement": "r²SCAN, PBEsol, RPBE and optB86b-vdW put its value against pure V from 2.61 to 2.75 eV, a spread of 5% of r²SCAN's value.", "in r²SCAN": {"guest's nearest atoms' distances, Å": {"N": [2.12, 2.14, 2.14], "V": [2.63, 2.67, 2.67]}, "guest's Bader charge, e": 0.31, "guest's Bader volume, Å³": 12.9, "guest's moment, μB": 0.0, "relaxation volume, Å³": 2.7, "those distances in the perfect crystal, Å": {"N": [1.98, 1.98, 1.98]}, "guest's distance from the site, Å": 0.13, "largest move of a host atom, Å": 0.19, "strain energy of the fixed cell, eV": 0.01, "atoms around the guest (x y z from it, Å)": "N -0.91 1.57 1.09; N -0.84 -1.44 -1.34; N 1.67 0.01 -1.34; V 0.79 -1.38 2.10; V -1.66 0.04 2.09; V 0.80 1.46 2.09; V -0.04 -2.79 -0.15; V 2.43 -1.36 -0.15; V 2.41 1.43 -0.14; V -2.44 -1.37 -0.14; V -0.01 2.87 -0.11; V -2.48 1.44 -0.10; V -1.63 -0.01 -2.42; V 0.83 1.40 -2.42; V 0.81 -1.40 -2.43; N 1.61 -2.79 0.97; N -3.26 0.04 -1.28; N 1.60 2.84 -1.28"}}, "on the N site": {"solution energy, eV": {"against pure N": {"r²SCAN": 6.71, "PBEsol": 7.05, "RPBE": 6.08, "optB86b-vdW": 6.84}, "V-rich": {"r²SCAN": 3.43, "PBEsol": 3.68, "RPBE": 3.54, "optB86b-vdW": 3.56}, "N-rich": {"r²SCAN": 6.71, "PBEsol": 7.05, "RPBE": 6.08, "optB86b-vdW": 6.84}}, "agreement": "r²SCAN, PBEsol, RPBE and optB86b-vdW put its value against pure N from 6.08 to 7.05 eV, a spread of 14% of r²SCAN's value.", "in r²SCAN": {"guest's nearest atoms' distances, Å": {"V": [2.29, 2.29, 2.29, 2.29, 2.29, 2.29], "N": [2.9, 2.9, 2.9]}, "guest's Bader charge, e": -1.15, "guest's Bader volume, Å³": 16.8, "guest's moment, μB": 0.0, "relaxation volume, Å³": 15.4, "those distances in the perfect crystal, Å": {"V": [1.98, 1.98, 1.98, 1.98, 1.98, 1.98]}, "guest's distance from the site, Å": 0.0, "largest move of a host atom, Å": 0.34, "strain energy of the fixed cell, eV": 0.19, "atoms around the guest (x y z from it, Å)": "V 0.77 1.69 1.34; V -0.76 1.69 -1.34; V -1.85 -0.18 1.34; V 1.85 -0.18 -1.34; V -1.08 -1.51 -1.34; V 1.08 -1.51 1.34; N 0.00 2.90 0.00; N -2.51 -1.45 0.00; N 2.51 -1.45 0.00; V -1.65 2.83 1.15; V -3.27 0.01 -1.15; V 1.65 2.83 -1.15; V -1.63 -2.84 1.15; V 1.63 -2.84 -1.15; V 3.28 0.01 1.15", "each Wyckoff site's energy over the lowest, with the quicker settings, eV": [["1a", 0.21], ["2d", 0.0]]}}, "added, as an interstitial": {"solution energy, eV": {"r²SCAN": 4.98, "PBEsol": 5.04, "RPBE": 4.93, "optB86b-vdW": 4.88}, "agreement": "r²SCAN, PBEsol, RPBE and optB86b-vdW put it from 4.88 to 5.04 eV, a spread of 3% of r²SCAN's value.", "in r²SCAN": {"form": "The guest lies off the sites, 1.04 Å from the nearest. Empty or shared sites: N (1.0 Å from the guest), V (1.5 Å from the guest). An atom of V (2.2 Å from the guest) lies off the sites, 1.92 Å from an atom of N. An atom of N (3.1 Å from the guest) lies off the sites, 1.95 Å from an atom of V.", "guest's nearest atoms' distances, Å": {"V": [2.2, 2.22, 2.28, 2.59, 2.64, 2.72, 2.74, 2.81]}, "guest's Bader charge, e": -0.99, "guest's Bader volume, Å³": 16.2, "guest's moment, μB": 0.0, "relaxation volume, Å³": 17.5, "atoms around the guest (x y z from it, Å)": "V -1.39 -1.66 -0.38; V 2.18 0.40 0.06; V -0.78 2.12 -0.34; V 0.87 -1.25 2.10; V -1.62 0.16 2.07; V 0.87 1.58 2.03; V 0.81 -1.24 -2.31; V -1.59 0.18 -2.31; V 0.84 1.57 -2.29; N 0.01 -2.72 -1.26; N 2.56 -1.25 1.05; V 1.64 -2.58 -0.12; N -2.56 -1.28 1.10; N 0.03 0.18 3.12; N -2.45 1.62 -1.25; V -3.25 0.19 -0.11; N 0.08 3.10 1.07; N 2.56 1.68 -1.29; N 0.03 0.18 -3.46", "strain energy of the fixed cell, eV": 0.25}}}, "compared": {"V-rich": {"lowest of these sites": {"r²SCAN": "V site", "PBEsol": "V site", "RPBE": "V site", "optB86b-vdW": "V site"}, "each route's highest saddle over the guest on its lowest site, eV": {"as an interstitial": {"r²SCAN": 4.13, "PBEsol": 3.97, "RPBE": 4.04, "optB86b-vdW": 3.77}, "by V vacancies": {"r²SCAN": 5.15, "PBEsol": 5.49, "RPBE": 4.78, "optB86b-vdW": 5.24}}, "lowest of these routes": {"r²SCAN": "as an interstitial", "PBEsol": "as an interstitial", "RPBE": "as an interstitial", "optB86b-vdW": "as an interstitial"}}, "N-rich": {"lowest of these sites": {"r²SCAN": "V site", "PBEsol": "V site", "RPBE": "V site", "optB86b-vdW": "V site"}, "each route's highest saddle over the guest on its lowest site, eV": {"as an interstitial": {"r²SCAN": 5.77, "PBEsol": 5.65, "RPBE": 5.31, "optB86b-vdW": 5.41}, "by V vacancies": {"r²SCAN": 3.51, "PBEsol": 3.8, "RPBE": 3.5, "optB86b-vdW": 3.59}}, "lowest of these routes": {"r²SCAN": "by V vacancies", "PBEsol": "by V vacancies", "RPBE": "by V vacancies", "optB86b-vdW": "by V vacancies"}}}, "run_times": ["r²SCAN relaxation of the perfect supercell, in our DFT code (108 atoms): 55 s on 16 vCPUs (AMD EPYC).", "r²SCAN single points at the full cutoff, on the fine mesh with a search for lower electronic states, and on the coarse mesh, in our DFT code (108 atoms): 657 s on 16 vCPUs (AMD EPYC).", "single points in PBEsol, RPBE, optB86b-vdW, in our DFT code (108 atoms): 103 s on 8 vCPUs (AMD EPYC).", "relaxations of a reference crystal or molecule in each functional, in our DFT code, 8 runs (1 to 9 atoms): 8 to 79 s each on 8 vCPUs (AMD EPYC).", "a search for single sites' forms with the learned potential PET-MAD-S 1.6, which only proposes structures, 2 runs (108 atoms): 93 to 228 s each on 4 vCPUs (AMD EPYC).", "r²SCAN relaxations of one site, in our DFT code, 2 runs (108 atoms): 91 to 169 s each on 8 vCPUs (AMD EPYC 9755).", "r²SCAN single points at the full cutoff, on the fine mesh with a search for lower electronic states, and on the coarse mesh, in our DFT code, 8 runs (108 to 109 atoms): 35 to 50 s each on one H100.", "single points in PBEsol, RPBE, optB86b-vdW, in our DFT code, 3 runs (108 to 109 atoms): 10 to 46 s each on one H100.", "a search for forms and paths with the learned potential PET-MAD-S 1.6, which only proposes structures (109 atoms): 873 s on 8 vCPUs (Intel Xeon).", "a stretch of the search for the lowest path, which is many r²SCAN relaxations and elastic bands, in our DFT code (109 atoms): 457 s on one H100."]}